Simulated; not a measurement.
{"title": "Infrared bands before and after a step. BH₃(g) → BH₂* + H*, at the two atoms of one dimer (bare Ge and bare Ge) on Ge(001)-2×1", "sort": "dissociative adsorption", "process": "epitaxy on Ge from the vapour, or its doping, pretreatment or contamination", "surface": "Ge(001)-2×1: rows of dimers, eight to a cell. It is clean. The site is the two atoms of one dimer (Ge and Ge), which are bare. In the equation, * marks a group on the surface.", "molecules": ["borane"], "series": [{"series": "dissociative adsorption, as the crystal changes (reaction: BH₃(g) → BH₂* + H*; face: (001)-2×1; cover of the other sites: none; site: the two atoms of one dimer)", "what_changes": "the crystal", "here": "Ge, at the two atoms of one dimer (bare Ge and bare Ge)"}, {"series": "dissociative adsorption, as the reaction changes (crystal: Ge; face: (001)-2×1; cover of the other sites: none; at the two atoms of one dimer (bare Ge and bare Ge))", "what_changes": "the reaction", "here": "BH₃(g) → BH₂* + H*"}, {"series": "dissociative adsorption, as the crystal changes (reaction: BH₃(g) → BH₂* + H*; face: (001)-2×1; cover of the other sites: none; strain: that of growth on Ge; at the two atoms of one dimer (bare Ge and bare Ge))", "what_changes": "the crystal", "here": "Ge"}, {"series": "dissociative adsorption, as the face changes (reaction: BH₃(g) → BH₂* + H*; crystal: Ge; cover of the other sites: none)", "what_changes": "the face", "here": "(001)-2×1, at the two atoms of one dimer (bare Ge and bare Ge)"}, {"series": "dissociative adsorption, as the cover of the other sites changes (reaction: BH₃(g) → BH₂* + H*; crystal: Ge; face: (001)-2×1; at the two atoms of one dimer (bare Ge and bare Ge))", "what_changes": "the cover of the other sites", "here": "none"}, {"series": "dissociative adsorption, as the site changes (reaction: BH₃(g) → BH₂* + H*; crystal: Ge; face: (001)-2×1; cover of the other sites: none)", "what_changes": "the site", "here": "at the two atoms of one dimer (bare Ge and bare Ge)"}, {"series": "dissociative adsorption, as the site's atoms change (reaction: BH₃(g) → BH₂* + H*; crystal: Ge; face: (001)-2×1; cover of the other sites: none; site: the two atoms of one dimer)", "what_changes": "the site's atoms", "here": "at the two atoms of one dimer (bare Ge and bare Ge)"}, {"series": "dissociative adsorption, as the strain changes (reaction: BH₃(g) → BH₂* + H*; crystal: Ge; face: (001)-2×1; cover of the other sites: none; at the two atoms of one dimer (bare Ge and bare Ge))", "what_changes": "the strain", "here": "none"}, {"series": "dissociative adsorption, as the top layers change (reaction: BH₃(g) → BH₂* + H*; crystal: Ge; face: (001)-2×1; cover of the other sites: none; site: the two atoms of one dimer)", "what_changes": "the top layers", "here": "the crystal's own, at the two atoms of one dimer (bare Ge and bare Ge)"}], "method": {"structures": "The slab has 7 atomic layers, and was built at the bulk's r²SCAN+rVV10 lattice constants. Its lowest two layers are held, as is the underside's ending of H. The top's reconstruction and cover were chosen, and weren't tested against others. A learned potential (or in a few steps a rule) proposed the step's product, and r²SCAN+rVV10 in our DFT code relaxed it and the surface before the step. Lower forms may exist. The periodic cell is 16.00 by 16.00 Å at 90°, with about 10 Å of vacuum along z. For this record each method relaxed all but the 64 held atoms again, in that same cell, by our quasi-Newton optimiser on VASP's forces, to 0.015 eV/Å unless a doubt says otherwise.", "dft": "Plane-wave PAW DFT in VASP 6.6.1, with a cutoff of 520 eV, the single k-point (0.25, 0.25), Gaussian smearing of 0.02 eV, a dipole correction, and no spin unless a note says so. The slab's Ge has no semicore shells, but for some or all of the atoms that move. A value is r²SCAN+rVV10's unless it names another method.", "vibrations": "Each method's force constants are from central differences of its forces, at ±0.03 Å, or ±0.015 Å for an H on C, N, O, F or another H. Only the atoms whose positions are listed move: the added and the reacting groups, some other groups whose bond to H the step stretches, shortens or turns, and some of the atoms that hold them. The others are held in place, and atoms that a translation of the slab relates share their constants.", "bands": "A band gathers nearby modes with one assignment, and gives their summed intensity and their mean wavenumber, weighted by the intensities of r²SCAN+rVV10's modes. Another method's modes, and those with every moving H replaced by D, are matched by overlap, and left out where that is poor. Modes under 300 cm⁻¹ aren't given, nor the slab's own, nor most that are dark because like groups move out of phase. A band's coupling is the kinetic energy that the held neighbours would have as free masses, as a share of its own. It's stated from 4%, where the band is less sure, and the band is left out from 8%, or from 30% for a ligand's own motion. Some that are given still lie among the slab's own phonons, and would mix with them.", "assignments": "Our code makes the assignments, by each bond's share of the potential energy and the bends' kinetic energies. Shares are rough for bends, and for bonds in a ring or a bridge, so a name with a share under half is unsure too. “On” lists a group's bonded neighbours, and a dash says nothing of a bond's order. Symmetric and antisymmetric compare a bridge's bonds to like atoms, and otherwise the like bonds of the atom that is named first. A skeletal bend changes the directions of the named atom's bonds to heavy atoms. Its share is scaled down above 1100 cm⁻¹, where such motion is mostly recoil. A force constant is the Cartesian one between the bond's two atoms, along the bond, and not a valence one.", "intensities": "An intensity is the usual double-harmonic one, per mole of cells, for only the named directions of the field. The normal one is from the slope of the whole cell's dipole, so it includes the slab's screening, and is that for a field in the vacuum. That slope is found from the forces in fields of ±0.1 V/Å. The in-plane one sums both directions, from PBEsol's Born charges by perturbation theory, with no dipole correction. These are rough on so few k-points, and what their sum misses zero by is taken off the slab's own heavy atoms. ", "anharmonicity": "“With anharmonicity” is an estimate for stretches of H, which takes each bond as a Morse oscillator whose exponent is from DFT's forces at ±0.06 Å, with one exponent for all of a carbon's H. It's rough for hydrogen-bonded groups."}, "known_errors": ["Against 31 measured bands of groups on semiconductors, r²SCAN+rVV10's wavenumbers (with anharmonicity for stretches of H, and otherwise harmonic) are a median 0.6% off, or 12 cm⁻¹, with 12 too high. 30 are within 6%, and the worst is 7% off. Of 23 differences of 20 cm⁻¹ or more between like bands, 23 have the right sign, and their median error is 30%. That passed our marks, which were a median of 2.5%, nine in ten within 6%, four signs in five, and differences to 50%.", "Intensities weren't checked on surfaces. In 21 measured bands of 8 small gases, r²SCAN+rVV10's are a median 18% off, and lie between 0.7 and 1.6 times the measured ones, which are themselves unsure by 10 to 20%.", "On 10 structures, letting one more shell of atoms move moved the bands above 1200 cm⁻¹ by a median of under 0.1% (at most 0.9%), and moved or split the lower ones by a median 0.7% (at most 7.4%). The former's intensities of over 10 km/mol changed by a median of under 1% (at most 87%).", "On 10 structures, a cutoff of 800 eV with finer grids (or on a metal a finer k-mesh and semicore shells) moved the bands above 1200 cm⁻¹ by a median 0.4% (at most 0.9%), and moved or split the lower ones by a median 0.2% (at most 2.1%). The former's intensities of over 10 km/mol changed by a median 3% (at most 25%).", "Wavenumbers are unscaled, and are for this one structure at rest, with its periodic images moving in phase. Overtones, Fermi resonances, line widths, temperature, other conformers and sites, and coupling to groups that are held are all left out."], "after_the_step": {"moving_atoms": "BGe₂H₃", "modes_given": "11 of 18", "agreement": "rev-vdW-DF2's wavenumbers lie a mean 3.9% below r²SCAN+rVV10's, and it agrees on the order of 17 of 17 pairs of bands 20 to 200 cm⁻¹ apart. PBEsol's wavenumbers lie a mean 3.6% below r²SCAN+rVV10's, and it agrees on the order of 17 of 17 pairs of bands 20 to 200 cm⁻¹ apart.", "positions_Å": "Ge11 8.24 8.00 14.22; Ge12 11.37 8.00 14.12; B145 9.96 8.00 15.52; H146 7.05 8.00 15.23; H147 9.90 9.04 16.12; H148 9.90 6.95 16.11"}, "difference_spectrum": {"about": "r²SCAN+rVV10's harmonic spectrum of the moving groups alone, after the step less before, for a field along the normal, with Gaussian lines 20 cm⁻¹ wide at half height. These are its largest peaks above 950 cm⁻¹ that come from the bands given, each as the km/mol of one line of the same height. A band that only shifts makes a loss beside a gain, though one of the two can be too low or too weak to be listed. Gases aren't included. Nor are any groups that were held, whose intensities can change by as much or more, as an adsorbate screens or turns them.", "peaks": [{"per_cm": 2488, "gain": 17, "mostly": "symmetric B–H stretch of BH₂ on two Ge"}, {"per_cm": 1993, "gain": 14, "mostly": "Ge–H stretch of GeH on B and two Ge"}, {"per_cm": 1070, "gain": 8.8, "mostly": "scissor of BH₂ on two Ge"}]}, "notes": ["No bands were calculated before the step, where the reacting site has only bare atoms."], "run_times": ["r²SCAN+rVV10 relaxation in VASP, after a rough warm-up in PBEsol (148 atoms): 1,113 s on 32 vCPUs (AMD EPYC).", "r²SCAN+rVV10 force constants and dipole derivatives by finite differences in VASP, after a rough warm-up in PBEsol, 2 runs (148 atoms): 9,714 to 11,299 s each on 32 vCPUs (AMD EPYC, Intel Xeon).", "r²SCAN+rVV10 forces in two fields along the normal in VASP, after a rough warm-up in PBEsol (148 atoms): 1,401 s on 32 vCPUs (AMD EPYC).", "rev-vdW-DF2 relaxation in VASP, after a rough warm-up in PBEsol (148 atoms): 2,455 s on 16 vCPUs (Intel Xeon).", "rev-vdW-DF2 force constants and dipole derivatives by finite differences in VASP, after a rough warm-up in PBEsol (148 atoms): 16,426 s on 16 vCPUs (AMD EPYC).", "rev-vdW-DF2 forces in two fields along the normal in VASP, after a rough warm-up in PBEsol (148 atoms): 1,648 s on 16 vCPUs (AMD EPYC).", "PBEsol relaxation in VASP, after a rough warm-up in PBEsol (148 atoms): 1,228 s on 16 vCPUs (AMD EPYC).", "PBEsol force constants and dipole derivatives by finite differences in VASP, after a rough warm-up in PBEsol (148 atoms): 7,743 s on 16 vCPUs (AMD EPYC).", "PBEsol Born charges by perturbation theory in VASP, after a rough warm-up in PBEsol (148 atoms): 3,473 s on 16 vCPUs (AMD EPYC).", "PBEsol forces in two fields along the normal in VASP, after a rough warm-up in PBEsol (148 atoms): 904 s on 16 vCPUs (AMD EPYC)."]}